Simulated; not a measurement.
{"formula": "Pd3PtSb", "space_group": "C2/m", "property": "optical response and colour of a metal", "method": {"name": "r²SCAN", "program": "dft", "known_error": "In our tests on 21 metals, its reflectance near 633 nm missed the measured one by 4 percentage points in the median, but by 19 to 28 in copper, TiN and AuAl₂, and in an earlier test by 38 in VN."}, "notes": ["The spectrum is that of independent particles, without local fields or spin–orbit coupling. The free electrons' damping isn't calculated, but taken as 0.1 eV. The transitions between bands are smeared by 0.1 eV, and their lifetimes, which would smooth peaks and dips, are left out.", "A reflectance is a flat surface's at normal incidence, and the colour is that of its mirror reflection in daylight. They and ε are means over polarisations. The film is free-standing and has that mean ε, and the sunlight is AM1.5G. The sphere is far smaller than the wavelength, and a value for a range is a mean over photon energy.", "The lowest plasmon is taken as the first energy at which ε₁ rises through zero with an ε₂ under 2, or under 5 if that zero is sharp."], "structure": {"cell": {"a": 9.288, "b": 4.155, "c": 8.676, "beta": 101.38}, "sites": [["Pd", "4i", 0.1462, 0, 0.0246], ["Pd", "4i", 0.2856, 0, 0.7545], ["Pd", "4i", 0.3428, 0, 0.4525], ["Pt", "4i", 0.0339, 0, 0.3509], ["Sb", "4i", 0.4229, 0, 0.1791]], "relaxed_in": "r²SCAN", "starting_structure": "a calculated one from the Alexandria database"}, "values": {"unscreened_plasma_energy_of_free_electrons_eV": 4.61, "least_unscreened_plasma_energy_over_polarisations_eV": 3.47, "polarisation_of_plasmon_and_onset": "in the direction in which the crystal conducts best", "lowest_plasmon_eV": null, "interband_onset_eV": null, "reflectance_percent": {"450 nm": 51, "550 nm": 55, "633 nm": 58, "650 nm": 60}, "permittivity_at_633_nm": {"ε1": -5.5, "ε2": 16}, "interband_ε2": {"0.5 eV": 96, "0.75 eV": 55, "1 eV": 40, "1.25 eV": 31, "1.5 eV": 22, "2 eV": 16, "3 eV": 11, "5 eV": 6.5}, "plasmonic_quality_−ε1/ε2_at_633_nm": 0.34, "colour_CIELAB": {"L*": 79, "a*": 0, "b*": 5, "C*": 5}, "sunlight_absorbed_by_an_opaque_piece_percent": 36, "daylight_through_a_10_nm_film_percent": 28, "width_of_hyperbolic_range_eV": 0.0, "absorption_of_a_small_sphere_in_water_um2_per_um3": {"400 to 700 nm": 19, "700 to 1350 nm": 4.7}, "mean_interband_ε2_from_800_to_2500_nm": 44}, "ground_state": {"method": "r²SCAN", "program": "dft", "energy_above_hull_meV_per_atom": 56, "magnetic_order": "none"}, "notes_on_the_results": {"notes": ["The free electrons' plasma energy is 4.61 eV (5.1 along b, 5.0 at 26° from a and 3.5 at 15° from c). The plasmon is given for light polarised in the direction in which the crystal conducts best. That polarisation's ε₁ first rises through zero at 4.84 eV, but with an ε₂ of 6.7 that is too damped to count as a plasmon. That polarisation has no plasmon up to 24 eV.", "For light polarised in the direction in which the crystal conducts best, the ε₂ of the transitions between bands is already over 1 at 0.3 eV, the lowest energy that is looked at, so no onset is given.", "At 633 nm, depending on the polarisation, the reflectance runs from 55 to 61%, a contrast of 5 points by the unrounded values.", "The absorption of a small sphere of it in water has no strong, clear peak between 0.5 and 5 eV, but rises to 62 μm² per μm³ by 5 eV. The sphere's plasmon needs ε₁ near −3.5 and a small ε₂.", "From 4.60 eV to 7.22 eV, ε₁ is negative for one polarisation and positive for another, and that is the widest of several such stretches. But to count as hyperbolic it has to be larger in size than ε₂ in both, and no such range is 0.05 eV wide. Within that stretch it comes nearest at 5.25 eV, where ε is −0.73 + 6.3i at 48° from a and 0.77 + 6.5i at 36° from c."]}, "run_times": {"this_property": ["r²SCAN single point with independent-particle optics (10 atoms, 384 k-points, 192-point k-mesh for the optics, 179 bands, k·p interpolation between the k-points): 29 s on 16 vCPUs (AMD EPYC)."]}}